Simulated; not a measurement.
{"formula": "Ca2PbHfO6", "space_group": "P2_1/c", "property": "spin–orbit splittings at the band edges", "method": {"name": "r²SCAN with spin–orbit coupling", "program": "dft", "known_error": "In our tests on 11 semiconductors with no atom heavier than tellurium, r²SCAN's split-off energies were typically 5% under the measured ones (in Carrier and Wei, arXiv:cond-mat/0403409), while its gaps are usually too narrow, and its spin splittings have had only one test against measurement (Sakano et al., arXiv:1205.3005)."}, "notes": ["The bands, and so the gap, were made self-consistent with spin–orbit coupling, with no atom moved.", "The crystal has an inversion, which with time reversal keeps every level twofold, so no band's spins are split.", "Coordinates of k are in the reciprocal axes of the conventional cell.", "The remaining notes are on the crystal's structure and ground state.", "The gap in r²SCAN is typically 20 to 30% too narrow, by our tests."], "structure": {"cell": {"a": 5.601, "b": 5.817, "c": 9.803, "beta": 124.64}, "sites": [["Ca", "4e", 0.2325, 0.0555, 0.7476], ["Pb", "2a", 0, 0, 0], ["Hf", "2d", 0.5, 0, 0.5], ["O", "4e", 0.1423, 0.1918, 0.4429], ["O", "4e", 0.2479, 0.7047, 0.4364], ["O", "4e", 0.3706, 0.0481, 0.256]], "relaxed_in": "r²SCAN", "starting_structure": "a calculated one from the Alexandria database"}, "values": {"r²SCAN_gap_without_the_coupling_eV": 2.94, "r²SCAN_gap_with_the_coupling_eV": 2.94, "valence_top_at": "zone-boundary point k = (0.5, 0, 0)", "conduction_bottom_at": "Γ", "valence_spin_splitting_meV": 0, "valence_spin_splitting_coefficient_α_eV_Å": 0, "conduction_spin_splitting_meV": 0, "conduction_spin_splitting_coefficient_α_eV_Å": 0}, "ground_state": {"method": "r²SCAN", "program": "dft", "energy_above_hull_meV_per_atom": 15, "magnetic_order": "none"}, "notes_on_the_results": {"notes": ["Without the coupling, the valence edge at the zone-boundary point k = (0.5, 0, 0) has three levels within 60 meV. With it, the second pair of levels there lies 20 meV lower than the first, and the third 87 meV lower. The closest fit to one threefold level has a split-off energy of 62 meV. That doesn't count as a value, since without the coupling another level lies only 51 meV beyond them, and may be among those pairs.", "Without the coupling, the conduction edge isn't a threefold level that lies clear of the other bands, so it gets no split-off energy."]}, "run_times": {"this_property": ["r²SCAN+SOC single point with band energies (20 atoms, 36 k-points, with a search for the band edges over many further k-points): 23 s on 16 vCPUs (Intel Xeon)."]}}